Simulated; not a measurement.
{"formula": "SrCN2", "space_group": "Pnma", "property": "point defect", "of": {"defect": "O on N's site", "site": ["N", "4c", 0.4234, 0.25, 0.3151]}, "method": {"name": "HSE06 supercell at one k-point, with the atoms held where r²SCAN left them after a search in PBEsol, and corrected for its size", "program": "VASP 6.6.1, with our DFT code for the band gap and the permittivities, and pydefect 0.10.1 for the correction"}, "notes": ["Charges from +1 to −1 were calculated, in a supercell of 64 atoms whose images lie 9.6 Å apart. There, at one mean-value k-point, away from Γ, VASP relaxed eleven defect structures with PBEsol, and then, with r²SCAN, the best at each charge that the defect held. A relaxation stops, often at its first step in the second functional, once it is predicted to gain under 4 meV more in the first or 8 meV in the second, and that gain is counted. One that runs out of steps may have up to 50 meV left. The size correction (after Kumagai and Oba) uses a static permittivity of 6.3 to 8.7 by axis. Of two sites it is on the one that is lowest at a charge of +1, by 0.04 eV in PBEsol. Its other charges were started only there, and on another site its levels may differ.", "Only the nearest neighbours are listed, so longer bonds may be left out.", "The remaining notes are on the crystal's structure and ground state.", "The gap in r²SCAN is typically 20 to 30% too narrow, by our tests."], "caution": "Some of these results are doubtful; see the notes after them.", "structure": {"cell": {"a": 12.448, "b": 3.966, "c": 5.401}, "sites": [["Sr", "4c", 0.1308, 0.25, 0.1131], ["C", "4c", 0.377, 0.25, 0.1143], ["N", "4c", 0.3274, 0.25, 0.9168], ["N", "4c", 0.4234, 0.25, 0.3151]], "relaxed_in": "r²SCAN", "starting_structure": "a calculated one from the Materials Project"}, "values": {"host_band_gap_eV": 4.84, "stable_charges": [1, 0, -1], "transition_levels": [{"charges": "+1/0", "above_valence_band_eV": 3.28, "below_conduction_band_eV": 1.56}, {"charges": "0/-1", "above_valence_band_eV": 3.41, "below_conduction_band_eV": 1.43}]}, "ground_state": {"method": "r²SCAN", "program": "our DFT code", "energy_above_hull_meV_per_atom": 0, "magnetic_order": "none"}, "notes_on_the_results": {"notes": ["VASP then ran HSE06 on three of the defect's structures and on the perfect cell, with the atoms held. Those are the states that were stable in r²SCAN or might become so, and the hybrid hasn't tested any other charge. The valence-band top is the perfect cell's highest level, moved by r²SCAN's step from its k-point to the true top, and the gap of 4.8 eV is HSE06's by our DFT code.", "As the Fermi level rises through the gap, the defect's charge goes from +1 to 0, then −1. (+1/0) lies 3.28 eV above the valence-band top and 1.56 eV below the conduction-band bottom. (0/−1) lies 3.41 eV above the valence-band top and 1.43 eV below the conduction-band bottom.", "Counting from the valence-band top, the study from r²SCAN's energies, in the same gap, has (+1/0) at 3.10 eV; (0/−1) at 3.30 eV.", "At a charge of +1, it has 1 C at 1.22 Å, where N had 1 C at 1.23 Å. At a charge of 0, with one unpaired electron and 92% of the atoms' spin on one C, one N and one O, it has 1 C at 1.31 Å, where N had 1 C at 1.23 Å. At a charge of −1, it has 1 C at 1.41 Å, where N had 1 C at 1.23 Å.", "The charge 0 is stable by only 0.07 eV, which is within this method's error, so it may not be stable at all. HSE06 often makes so wide a gap too narrow, by a few tenths of an eV or, in the widest, by over 2 eV, so levels may lie further from one edge or both than is given, and one just inside the true gap may be missed."], "on_the_method": {"known_error": "Twenty donors' levels were 0.13 eV from measured ones on average, but the eight deeper than 0.1 eV were 0.3 off and the worst 1.2."}}, "run_times": {"this_property": ["Our DFT code, r²SCAN single point (16 atoms, 40 k-points): 4 s on 4 vCPUs (Intel Xeon 6975P-C).", "Our DFT code, HSE06 single point with band energies (16 atoms, 30 k-points, bands at 4 k-points): 36 s on 16 vCPUs (AMD EPYC).", "Our DFT code, r²SCAN single point with band energies (16 atoms, 72 k-points, bands at 4 k-points): 8 s on 4 vCPUs (AMD EPYC 9R45).", "Our DFT code, r²SCAN DFPT Γ-point phonons, permittivity and Born charges with their ground state (16 atoms, 40 k-points, further k-points of its own for the field's response): 26 s on 16 vCPUs (AMD EPYC).", "pydefect, finite-size charge corrections, 12 runs: 2 to 3 s each on 4 vCPUs (AMD EPYC), summing to 29 s.", "Its runs, timed or not, include those on the perfect crystal, and the semilocal search for the defect's structures."]}}